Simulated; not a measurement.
{"formula": "Al2SbAs", "space_group": "P-4m2", "property": "a dopant's or impurity's charge states, levels and formation energy", "of": {"defect": "O on Sb's site"}, "series": ["Guests on Sb's site in Al2SbAs (P-4m2)", "O on Sb's site in different crystals"], "results": {"r²SCAN+rVV10": {"method": {"name": "r²SCAN+rVV10 supercell at one k-point, searched from several starting structures in PBEsol, corrected for its size, and set against HSE06's band edges, with the energies of the states that are stable or nearly so from a larger supercell of 96 atoms at four k-points", "program": "VASP 6.6.1 for the supercells and the alignment of the band edges, and our DFT code for the host's permittivities, gap in HSE06 and competing phases, with our own scripts for the search, the relaxations and the size correction", "known_error": "As it's run here, 16 levels of single donors were 0.12 eV from measured ones on average, or 39% of their mean depth. It gave no value for 4 more, which may be the harder ones. The tests of the method as it's run here weren't blind: the calculation, and our rules for which values count, were refined after results on those cases had been seen, though nothing was fitted to them. With earlier builds and no larger supercell, a blind test missed our pass mark on 20 donors, whose depths were 0.15 eV from measured ones on average (75% of the mean depth). Formation energies were checked only for 8 interstitial 3d metals in Si, and were 0.43 eV (16%) from measured ones on average, and mostly too low.", "formation_energies": "They are VASP's, all raised by 0.18 eV, which is our DFT code's difference from it on single points at a charge of −1, each with its own elements. That is because VASP's PAW files here are lighter."}, "values": {"host_band_gap_in_HSE06_eV": 1.33, "stable_charges": [1, -1], "transition_levels": [{"charges": "+1/-1", "above_valence_band_eV": 0.52}], "formation_energy_with_fermi_level_at_valence_band_top_eV": {"+1": 2.38, "0": 3.04, "-1": 3.41}, "formation_energy_with_fermi_level_in_mid_gap_eV": 2.75, "growth_for_these_energies": {"favours_the_defect": "most", "chemical_potentials_from_elements_at_0_K_eV": {"O": -5.61}, "in_equilibrium_with": ["the phases into which the crystal would decompose, in its place", "elemental Al", "solid AlSb from the Materials Project", "solid Al₂O₃ from the Materials Project"]}, "capture_of_a_carrier": {"check_of_the_relaxation_energy": {"method": "r²SCAN+rVV10 in VASP, on its own structures, corrected for each cell's size", "in_the_first_supercell_at_one_k_point_eV": 0.55, "in_96_atoms_with_four_k_points_eV": 0.56}, "charge_before": 1, "captures": "electron", "zero_phonon_line_eV": 0.68, "relaxation_energy_eV": 0.55, "mean_phonon_energy_meV": 16, "huang_rhys_factor": 33.8, "classical_barrier_to_nonradiative_capture_eV": 0.01, "emission_peak_if_radiative_eV": null, "emission_width_at_300_K_eV": null}}, "bader_charges": {"method": "Bader's partition of r²SCAN+rVV10's density in our DFT code, on VASP's structures and spins, in units of e. They are usually much smaller than formal charges.", "by_the_cell's_charge": {"+1": {"guest": -1.71, "atom_that_it_replaces": -1.91, "nearest_neighbours": [{"element": "Al", "count": 2, "mean_charge": 2.22, "in_the_perfect_crystal": 1.98}]}, "−1": {"guest": -1.73, "atom_that_it_replaces": -1.91, "nearest_neighbours": [{"element": "Al", "count": 2, "mean_charge": 2.21, "in_the_perfect_crystal": 1.98}]}}}, "second_code": {"method": "Our DFT code repeated the stable states in r²SCAN+rVV10 as single points on VASP's structures and spins, with its own PAW files and its own energies of the elements. It then searched each for a lower electronic state, with the spin free and the atoms held. The structures, the band edges, any change in a larger supercell and any hydrogen-like estimate are taken from the first calculation, so those aren't checked.", "levels_above_valence_band": {"(+1/−1)": {"VASP_eV": 0.52, "dft_eV": 0.54, "difference_as_percent_of_the_gap": 2.0}}, "formation_energy_from_the_elements_in_mid_gap": {"VASP_eV": -2.57, "dft_eV": -2.39, "difference_as_percent": 7.0}, "search_by_charge": {"+1": "It found no state more than 0.05 eV lower.", "−1": "It found no state more than 0.05 eV lower."}}}, "HSE06": {"method": {"name": "HSE06 supercell at one k-point, with the atoms relaxed from where r²SCAN+rVV10 left them after a search in PBEsol, and corrected for its size, with r²SCAN+rVV10's changes of energy in a larger supercell of 96 atoms at four k-points", "program": "Our DFT code, after the semilocal runs in VASP 6.6.1, with our own scripts for the search, the relaxations and the size correction", "known_error": "As it's run here, 19 levels of single donors were 0.10 eV from measured ones on average, or 32% of their mean depth. It gave no value for 1 more, which may be the harder ones. The tests of the method as it's run here weren't blind: the calculation, and our rules for which values count, were refined after results on those cases had been seen, though nothing was fitted to them. With an earlier build of VASP, no larger supercell and the atoms held, a blind test missed our pass mark on 20 donors, whose depths were 0.13 eV from measured ones on average (59% of the mean depth)."}, "values": {"host_band_gap_eV": 1.34, "stable_charges": [1, -1], "transition_levels": [{"charges": "+1/-1", "above_valence_band_eV": 0.54, "below_conduction_band_eV": 0.8}]}}, "DD-RSH-CAM": {"method": {"name": "DD-RSH-CAM supercell at one k-point, with the atoms relaxed from where r²SCAN+rVV10 left them after a search in PBEsol, and corrected for its size, with r²SCAN+rVV10's changes of energy in a larger supercell of 96 atoms at four k-points", "program": "Our DFT code, after the semilocal runs in VASP 6.6.1, with our own scripts for the search, the relaxations and the size correction", "known_error": "As it's run here, 20 levels of single donors were 0.15 eV from measured ones on average, or 50% of their mean depth, and mostly too deep. The tests of the method as it's run here weren't blind: the calculation, and our rules for which values count, were refined after results on those cases had been seen, though nothing was fitted to them. With an earlier build of VASP, no larger supercell and the atoms held, a blind test missed our pass mark on 17 donors, whose depths were 0.19 eV from measured ones on average (79% of the mean depth)."}, "values": {"host_band_gap_eV": 1.42, "stable_charges": [1, -1], "transition_levels": [{"charges": "+1/-1", "above_valence_band_eV": 0.55, "below_conduction_band_eV": 0.87}]}}}, "formation_energy_from_the_elements_in_mid_gap": {"about": "The guest comes from its element at 0 K, and any atom that it replaces returns to its own, so no compound limits their chemical potentials. The Fermi level is in the middle of HSE06's gap, and each method has its own lowest charge there. The elements have r²SCAN's structures and magnetic orders in each method, but for weak moments and moves worth under 0.05 eV, and any change that r²SCAN found in a larger supercell is added in each. Unless it's noted otherwise, the r²SCAN and rev-vdW-DF2 values are VASP's, shifted by our DFT code's difference from it on single points in r²SCAN. The HSE06 value comes from the same code and supercells as its levels, with no dispersion forces. The rev-vdW-DF2 value comes from single points in VASP on r²SCAN's structures and spins, at each charge within 0.5 eV of the lowest in r²SCAN. HSE06's and rev-vdW-DF2's formation energies haven't been checked against measurements.", "r²SCAN+rVV10": {"program": "VASP, shifted towards our DFT code", "charge": -1, "energy_eV": -2.39}, "HSE06": {"program": "our DFT code", "charge": -1, "energy_eV": -2.12, "by_charge_with_fermi_level_at_valence_band_top_eV": {"+1": -2.53, "−1": -1.45}}, "rev-vdW-DF2": {"program": "VASP, shifted towards our DFT code", "charge": -1, "energy_eV": -2.82}, "agreement": {"on_the_sign": "they agree", "spread_eV": 0.7, "spread_as_percent_of_the_mean_size": 29}}, "explaining_quantities": {"about": "These are for the first supercell, and the charges that came out stable, except those whose energy is only an estimate. Each functional relaxes from the last one's structure, and stops once it's predicted to gain under 8 meV more (16 in r²SCAN, after its first step), so distances may be a few hundredths of an Å off its own minimum, or still the last one's. One k-point can split bonds that should be equal, by as much as 6% for a soft centre in a narrow gap, and so a splitting of that size doesn't show a real distortion. A guest's move off its site may be false too. Orbitals are Kohn–Sham ones at the supercell's one k-point, which misses the band edges, and count from that functional's own valence-band top with no correction for the cell's charge, so they aren't transition levels. The nearest atoms needn't all be bonded.", "host_band_edges_on_r²SCAN+rVV10's_structure_with_the_mean_potentials_aligned": {"r²SCAN+rVV10": {"valence_band_top_eV": 0.0, "conduction_band_bottom_eV": 1.02}, "HSE06": {"valence_band_top_eV": -0.25, "conduction_band_bottom_eV": 1.08}}, "host_static_permittivity_in_r²SCAN_principal_values": [11.1, 11.1, 11.2], "r²SCAN+rVV10": {"moments_and_shares": "within VASP's atomic spheres", "nearest_atoms_of_the_replaced_atom_Å": {"Al": [2.63, 2.63, 2.63, 2.63]}, "by_charge": {"+1": {"no_atom_moved_in_this_functional": true, "nearest_atoms_Å": {"Al": [1.74, 1.74], "As": [3.51, 3.52]}, "guest_off_its_site_Å": 0.99, "largest_move_of_a_host_atom_Å": 0.46, "the_cell's_moment_μB": 0, "highest_filled_orbital": {"eV": -0.3, "percent_on_the_guest": 0}, "lowest_empty_orbital": {"eV": 1.17, "percent_on_the_guest": 6}}, "-1": {"nearest_atoms_Å": {"Al": [1.73, 1.74, 3.21, 3.26]}, "guest_off_its_site_Å": 1.22, "largest_move_of_a_host_atom_Å": 0.68, "the_cell's_moment_μB": 0, "highest_filled_orbital": {"eV": -0.26, "percent_on_the_guest": 0}, "lowest_empty_orbital": {"eV": 1.54, "percent_on_the_guest": 3}}}}, "HSE06": {"moments_and_shares": "Hirshfeld's and Voronoi's, in our DFT code", "nearest_atoms_of_the_replaced_atom_Å": {"Al": [2.62, 2.62, 2.63, 2.63]}, "by_charge": {"+1": {"nearest_atoms_Å": {"Al": [1.73, 1.74], "As": [3.51, 3.52]}, "guest_off_its_site_Å": 1.0, "largest_move_of_a_host_atom_Å": 0.46, "the_cell's_moment_μB": 0, "highest_filled_orbital": {"eV": -0.35, "percent_on_the_guest": 0}, "lowest_empty_orbital": {"eV": 1.58, "percent_on_the_guest": 4}}, "-1": {"nearest_atoms_Å": {"Al": [1.73, 1.73, 3.23, 3.27]}, "guest_off_its_site_Å": 1.23, "largest_move_of_a_host_atom_Å": 0.68, "the_cell's_moment_μB": 0, "highest_filled_orbital": {"eV": -0.29, "percent_on_the_guest": 0}, "lowest_empty_orbital": {"eV": 1.87, "percent_on_the_guest": 2}}}}, "DD-RSH-CAM": {"moments_and_shares": "Hirshfeld's and Voronoi's, in our DFT code", "nearest_atoms_of_the_replaced_atom_Å": {"Al": [2.62, 2.62, 2.63, 2.63]}, "by_charge": {"+1": {"nearest_atoms_Å": {"Al": [1.73, 1.73], "As": [3.51, 3.52]}, "guest_off_its_site_Å": 0.99, "largest_move_of_a_host_atom_Å": 0.47, "the_cell's_moment_μB": 0, "highest_filled_orbital": {"eV": -0.34, "percent_on_the_guest": 0}, "lowest_empty_orbital": {"eV": 1.63, "percent_on_the_guest": 5}}, "-1": {"nearest_atoms_Å": {"Al": [1.72, 1.72, 3.21, 3.26]}, "guest_off_its_site_Å": 1.23, "largest_move_of_a_host_atom_Å": 0.68, "the_cell's_moment_μB": 0, "highest_filled_orbital": {"eV": -0.29, "percent_on_the_guest": 0}, "lowest_empty_orbital": {"eV": 1.94, "percent_on_the_guest": 2}}}}}, "structure": {"host": {"relaxed_in": "r²SCAN+rVV10", "relaxed_by": "our DFT code", "cell": {"a": 4.179, "c": 5.918}, "sites": [["Al", "2g", 0, 0.5, 0.2691], ["Sb", "1a", 0, 0, 0], ["As", "1c", 0.5, 0.5, 0.5]], "starting_structure": "an ordered model of a disordered alloy, made by putting other elements into a structure from the Materials Project or the Crystallography Open Database and relaxing it with the learned potential PET-OMat"}, "defect_in_r²SCAN+rVV10": {"supercell_vectors_Å": [[-4.179, -8.358, -5.918], [4.179, -8.358, 5.918], [-8.358, 4.179, 5.918]], "the_16_nearest_atoms_from_the_guest_by_charge_Å": {"+1": [["Al", -1.63, 0.03, -0.59], ["Al", 1.63, 0.02, -0.62], ["As", -2.05, -2.05, -1.98], ["As", 2.06, -2.03, -2.01], ["As", -2.04, 2.11, -1.97], ["As", 2.05, 2.09, -1.99], ["Al", 0.0, -2.34, 2.8], ["Al", -0.02, 2.45, 2.85], ["Sb", 3.86, 0.04, 0.93], ["Al", 0.0, -2.1, -3.39], ["Sb", -3.89, 0.05, 0.94], ["Al", 0.0, 2.16, -3.38], ["Sb", -0.02, -4.15, 0.93], ["Sb", 0.07, 4.2, 0.92], ["Al", 2.07, -4.13, -0.7], ["Al", -2.18, -4.1, -0.6]], "-1": [["Al", 1.66, 0.02, -0.5], ["Al", -1.67, 0.0, -0.49], ["Al", 0.0, -1.39, 2.9], ["Al", 0.02, 1.48, 2.9], ["As", -2.06, -2.12, -1.79], ["As", -2.07, 2.14, -1.76], ["As", 2.08, -2.08, -1.82], ["As", 2.07, 2.11, -1.8], ["Al", -0.02, 2.15, -3.15], ["Al", 0.01, -2.12, -3.19], ["Sb", -0.05, -3.79, 1.33], ["Sb", 3.86, 0.03, 1.16], ["Sb", -3.87, 0.02, 1.15], ["Sb", 0.04, 3.85, 1.3], ["Al", 1.97, -4.1, -0.38], ["Al", -2.12, -4.12, -0.32]]}}}, "notes": {"on all the methods": ["Charges from +1 to −1 were calculated, in a supercell of 48 atoms whose images lie 11.1 Å apart. There, at one mean-value k-point, away from Γ, VASP relaxed 43 defect structures with PBEsol, and then, with r²SCAN+rVV10, the best at each charge that the defect held. A relaxation stops, often at its first step in the second functional, once it is predicted to gain under 4 meV more in the first or 8 meV in the second (16 after its first step), and that gain is counted. One that runs out of steps may have up to 50 meV left. The size correction (after Kumagai and Oba) uses a static permittivity of 11.1 to 11.2 by axis. Of the structures in PBEsol, 28 began from random distortions, at charges of +1, 0 and −1. Where PBEsol left other forms near the best there, the lowest few were relaxed in r²SCAN+rVV10 too. Last, one in PBEsol began from the best structure of a nearby charge. That stage, with its finds carried to nearby charges, lowered the first supercell's own state by 0.15 eV at +1 and 0.20 eV at 0. Since the first supercell's size can decide between close structures, two more of them, at a charge of +1, were relaxed in r²SCAN+rVV10 in a larger one too. No clearly lower state came of that.", "Only the nearest neighbours are listed, so longer bonds may be left out.", "Every value leaves out spin–orbit coupling, which in r²SCAN+rVV10 narrows the host's gap by 0.17 eV (17%).", "The host was relaxed with its symmetry kept. On a coarser k-mesh that both codes took, VASP's gap with the supercell's PAW files differs from our DFT code's in HSE06 by +0.025 eV (+1.9%), and in DD-RSH-CAM by +0.101 eV (+7.2%). The conduction-band bottom is set by our DFT code's gap, so depths below it from VASP's cells would change by as much against VASP's own.", "DD-RSH-CAM's share of exact exchange comes from the electronic permittivity in r²SCAN, and wasn't made self-consistent. Fitted to the screening in the random-phase approximation on r²SCAN's bands, its inverse range is 1.17 Å⁻¹.", "The search can still miss a lower structure. In 91 settled defects of a random sample, twelve further random starting structures at each charge that they held lowered the least energy at some Fermi level by over 0.1 eV in 11, in r²SCAN's first supercell. The median of those falls was 0.4 eV (17% of the gap), and the largest 1.9 eV. Counting unstable charges too, 27 of 424 states fell by over 0.1 eV. This record's values include no such further random structures.", "At a charge of +1 and 0, the stage with random starts replaced the search's earlier state, for a gain of under 0.5 eV. That earlier state may not have gone on to any larger supercell or hybrid, where it could be the lower. ", "To scale any error here, 0.1 eV is 7.5% of this crystal's gap in HSE06. The tests and other runs of ours that the methods' notes cite mostly used earlier builds of the programs."], "on r²SCAN+rVV10": ["Aligned by the mean electrostatic potential, HSE06's valence-band top lies 0.25 eV below r²SCAN+rVV10's, and its conduction-band bottom 0.06 eV above r²SCAN+rVV10's, whose gap is 1.02 eV with the supercell's settings. Unless it is said below, a deep level stays put while those edges move, so its depth changes by that edge's shift.", "With r²SCAN+rVV10, VASP also relaxed the states that are stable or nearly so in a larger supercell, of 96 atoms whose images lie 14.5 Å apart, and corrected them likewise. That changed their energies by +0.10 eV at +1, +0.04 eV at 0 and −0.04 eV at −1. In that cell they and the perfect crystal were last relaxed with four k-points in place of one, which by itself changed their energies by up to 0.08 eV. The results include those changes, while the structures and the relaxation that follows a capture are the first cell's. Any other charge takes the change of the nearest one that was repeated. Counting from the valence-band top, the first cell alone gave (+1/−1) at 0.58 eV.", "The level (+1/−1) takes more than one electron at once (negative U), and there the charge 0 lies 0.14 eV higher.", "At a charge of +1, it has 2 Al at 1.74 Å, where Sb had 4 Al at 2.63 Å (of which 2 Al are now 3.65 to 3.76 Å away), and lies 1.0 Å off the site. At a charge of −1, it has 2 Al at 1.74 Å, where Sb had 4 Al at 2.63 Å (of which 2 Al are now 3.21 to 3.26 Å away), and lies 1.2 Å off the site.", "These energies put the crystal 37 meV per atom above its competing phases of other formulas, so it is taken as level with them, which narrows the chemical potentials' range or fixes them.", "At a charge of +1 the defect can capture an electron from the conduction-band bottom, which frees 0.68 eV. The atoms then move, by 5.4 amu^½ Å in mass-weighted distance, and give 0.55 eV to phonons, so the emission peaks at 0.12 eV. Of that relaxation, 0.03 eV is the correction for the cell's size, mostly for the ions' polarisation beyond it. The motion and its forces are only those within the cell. By the forces that set off that motion, the phonons' mean energy is 16 meV, and so the Huang–Rhys factor is 34. That makes the band 0.22 eV wide at half its height in the cold, and 0.41 eV at 300 K. The two states' parabolas cross 0.01 eV up, which is the classical barrier to capture without light. Any error in HSE06's gap passes into these energies. This capture is at the level (+1/0), 0.65 eV above the valence-band top and 0.68 eV below the conduction-band bottom. That isn't among the levels above, since the state at a charge of 0 misses being stable by 0.14 eV where it comes nearest. In that state, with one unpaired electron and 55% of the atoms' spin on two Al and one O, it has 2 Al at 1.74 Å, where Sb had 4 Al at 2.63 Å (of which 2 Al are now 3.29 to 3.35 Å away), and lies 1.1 Å off the site. Stiff modes rule the phonons' mean energy, so the Huang–Rhys factor is a lower bound. By these energies so much of what the capture frees goes to phonons that it would hardly give light, so its peak and width are only for information. In our tests of an earlier version of this method in GaN, emission peaks were 0.15 to 0.9 eV too low, or 4 to 26% of its gap.", "O₂ is taken as no richer than at 1000 K and 1 bar, and all else is at 0 K.", "The chemical potentials rest on energies at 0 K in r²SCAN+rVV10, by our DFT code, of the elements, the host and any competing phases, each relaxed within its symmetry and searched for lower magnetic states in small cells. Those phases were picked from lists of known and predicted crystals by earlier calculations and learned potentials' estimates, so one may have been missed. Unmeasured cells that seem to be only the host with a little of the guest weren't counted."], "on HSE06": ["Our DFT code then relaxed the perfect cell and three of the defect's structures in HSE06, on the same lattice but without dispersion forces. The perfect cell's atoms moved by up to 0.01 Å, which gained 0.01 eV, and the defect's structures were given the same moves beforehand. The valence-band top and the gap of 1.34 eV are HSE06's by our DFT code for the crystal's own cell, whose atoms were relaxed likewise, but on a k-mesh and with its symmetry kept. That widened the gap by 0.01 eV.", "At each structure's end our DFT code searched for a lower electronic state, with the net spin free. The atoms were held in that search, so it can miss a state that is lower only once they have moved. For the states that count it found none more than 0.03 eV lower.", "With r²SCAN+rVV10, VASP also relaxed the states that are stable or nearly so in a larger supercell, of 96 atoms whose images lie 14.5 Å apart, and corrected them likewise. That changed their energies by +0.10 eV at +1, +0.04 eV at 0 and −0.04 eV at −1. In that cell they and the perfect crystal were last relaxed with four k-points in place of one, which by itself changed their energies by up to 0.08 eV. HSE06 wasn't run in that cell, and its energies at those charges are given the same changes. Any other charge takes the change of the nearest one that was repeated.", "As the Fermi level rises through the gap, the defect's charge goes from +1 to −1. (+1/−1) lies 0.54 eV above the valence-band top and 0.80 eV below the conduction-band bottom. It takes more than one electron at once (negative U), and there the charge 0 lies 0.23 eV higher.", "Counting from the valence-band top, the study from r²SCAN+rVV10's energies, in HSE06's gap of 1.33 eV on r²SCAN's structure, has (+1/−1) at 0.52 eV.", "At a charge of +1, it has 2 Al at 1.73 Å, where Sb had 4 Al at 2.62 Å (of which 2 Al are now 3.70 to 3.78 Å away), and lies 1.0 Å off the site. At a charge of −1, it has 2 Al at 1.73 Å, where Sb had 4 Al at 2.62 Å (of which 2 Al are now 3.23 to 3.27 Å away), and lies 1.2 Å off the site.", "The defect's own relaxation in HSE06 gained 0.01 eV at +1, 0.02 eV at 0 and 0.01 eV at −1.", "The following capture's numbers are only for information, and aren't settled, since one of its two states isn't counted as stable. At a charge of 0 the defect can capture a hole from the valence-band top, which frees 0.77 eV. The atoms then move, by 5.0 amu^½ Å in mass-weighted distance, and give 0.82 eV to phonons, which is more than that, so it gives off no light. Of that relaxation, 0.05 eV is the correction for the cell's size, mostly for the ions' polarisation beyond it. The motion and its forces are only those within the cell. By the forces that set off that motion, the phonons' mean energy is 23 meV, and so the Huang–Rhys factor is 36. The two states' parabolas cross 0.00 eV up, which is the classical barrier to capture without light. Any error in HSE06's gap passes into these energies. This capture is at the level (+1/0), 0.77 eV above the valence-band top and 0.57 eV below the conduction-band bottom. That isn't among the levels above, since the state at a charge of 0 misses being stable by 0.23 eV where it comes nearest. In that state, with one unpaired electron and 54% of the atoms' spin on two Al, it has 2 Al at 1.74 Å, where Sb had 4 Al at 2.62 Å (of which 2 Al are now 3.34 to 3.40 Å away), and lies 1.1 Å off the site."], "on DD-RSH-CAM": ["Our DFT code then relaxed the perfect cell and three of the defect's structures in DD-RSH-CAM, on the same lattice but without dispersion forces. The perfect cell's atoms moved by up to 0.01 Å, which gained 0.01 eV, and the defect's structures were given the same moves beforehand. The valence-band top and the gap of 1.42 eV are DD-RSH-CAM's by our DFT code for the crystal's own cell, whose atoms were relaxed likewise, but on a k-mesh and with its symmetry kept. That widened the gap by 0.01 eV. DD-RSH-CAM's share of exact exchange falls from 100% at short range to 11% at long range, which is the inverse of the crystal's electronic permittivity, and is half way between at 0.4 Å.", "At each structure's end our DFT code searched for a lower electronic state, with the net spin free. The atoms were held in that search, so it can miss a state that is lower only once they have moved. For the states that count it found none more than 0.03 eV lower.", "With r²SCAN+rVV10, VASP also relaxed the states that are stable or nearly so in a larger supercell, of 96 atoms whose images lie 14.5 Å apart, and corrected them likewise. That changed their energies by +0.10 eV at +1, +0.04 eV at 0 and −0.04 eV at −1. In that cell they and the perfect crystal were last relaxed with four k-points in place of one, which by itself changed their energies by up to 0.08 eV. DD-RSH-CAM wasn't run in that cell, and its energies at those charges are given the same changes. Any other charge takes the change of the nearest one that was repeated.", "As the Fermi level rises through the gap, the defect's charge goes from +1 to −1. (+1/−1) lies 0.55 eV above the valence-band top and 0.87 eV below the conduction-band bottom. It takes more than one electron at once (negative U), and there the charge 0 lies 0.22 eV higher.", "Counting from the valence-band top, the study from r²SCAN+rVV10's energies, in HSE06's gap of 1.3 eV, has (+1/−1) at 0.52 eV. That puts (+1/−1) 0.82 eV below HSE06's conduction-band bottom.", "At a charge of +1, it has 2 Al at 1.73 Å, where Sb had 4 Al at 2.62 Å (of which 2 Al are now 3.68 to 3.76 Å away), and lies 1.0 Å off the site. At a charge of −1, it has 2 Al at 1.72 Å, where Sb had 4 Al at 2.62 Å (of which 2 Al are now 3.21 to 3.26 Å away), and lies 1.2 Å off the site.", "The defect's own relaxation in DD-RSH-CAM gained 0.02 eV at +1, 0.04 eV at 0 and 0.02 eV at −1.", "The following capture's numbers are only for information, and aren't settled, since one of its two states isn't counted as stable. At a charge of 0 the defect can capture a hole from the valence-band top, which frees 0.77 eV. The atoms then move, by 4.9 amu^½ Å in mass-weighted distance, and give 0.77 eV to phonons, so the emission peaks at 0.00 eV. Of that relaxation, 0.05 eV is the correction for the cell's size, mostly for the ions' polarisation beyond it. The motion and its forces are only those within the cell. By the forces that set off that motion, the phonons' mean energy is 22 meV, and so the Huang–Rhys factor is 35. That makes the band 0.31 eV wide at half its height in the cold, and 0.48 eV at 300 K. The two states' parabolas cross 0.00 eV up, which is the classical barrier to capture without light. Any error in DD-RSH-CAM's gap passes into these energies. This capture is at the level (+1/0), 0.77 eV above the valence-band top and 0.65 eV below the conduction-band bottom. That isn't among the levels above, since the state at a charge of 0 misses being stable by 0.22 eV where it comes nearest. In that state, with one unpaired electron and 53% of the atoms' spin on two Al, it has 2 Al at 1.72 Å, where Sb had 4 Al at 2.62 Å (of which 2 Al are now 3.36 to 3.42 Å away), and lies 1.1 Å off the site."]}, "run_times": ["HSE06 single point, with a search for lower states, in our DFT code, 2 runs (48 atoms): 172 to 314 s each on 8 vCPUs (Intel Xeon).", "HSE06 relaxation, with a search for lower states, in our DFT code, 4 runs (48 atoms): 230 to 941 s each on 8 vCPUs (Intel Xeon).", "HSE06 band edges of the host in our DFT code, 2 runs (4 atoms): 7 to 11 s each on 16 vCPUs (AMD EPYC).", "HSE06 relaxation of the host's own cell in our DFT code (4 atoms): 9 s on 8 vCPUs (AMD EPYC).", "DD-RSH-CAM single point, with a search for lower states, in our DFT code, 2 runs (48 atoms): 154 to 508 s each on 8 vCPUs (AMD EPYC, Intel Xeon).", "DD-RSH-CAM relaxation, with a search for lower states, in our DFT code, 4 runs (48 atoms): 232 to 1,365 s each on 8 vCPUs (AMD EPYC, Intel Xeon).", "DD-RSH-CAM band edges of the host in our DFT code, 2 runs (4 atoms): 8 to 12 s each on 16 vCPUs (AMD EPYC).", "DD-RSH-CAM relaxation of the host's own cell in our DFT code (4 atoms): 16 s on 8 vCPUs (Intel Xeon).", "HSE06 single point of a reference in our DFT code, 2 runs (2 atoms): 10 to 36 s each on 8 vCPUs (AMD EPYC).", "r²SCAN+rVV10 single point, with a search for lower states, in our DFT code, 3 runs (48 atoms): 73 to 148 s each on 8 vCPUs (Intel Xeon).", "r²SCAN+rVV10 single point of a reference in our DFT code, 2 runs (2 atoms): 13 to 19 s each on 8 vCPUs (AMD EPYC, Intel Xeon)."]}